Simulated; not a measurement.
{"formula": "AgZn3InS5", "space_group": "P1", "property": "doping limits", "method": {"name": "r²SCAN supercells of the charged native defects, at one k-point, corrected for their size, and set against HSE06's band edges", "program": "VASP 6.6.1, with our DFT code for the band edges and the permittivity, and pydefect 0.10.1 for the correction", "known_error": "Where two crystals' limits differed by 0.75 eV or more, the one with the lower value had reached the higher measured carrier density in 26 of 26 p-type pairs, mostly against three oxides, and 36 of 47 n-type ones, and in wide gaps the limits can be too hopeful by 0.7 eV or more."}, "notes": ["A limit is the Fermi level at which the first of these native defects costs nothing, and says nothing of whether a dopant dissolves or is shallow.", "The remaining notes are on the crystal's structure and ground state.", "r²SCAN puts Cu's and Ag's filled d levels too high, so such a compound's gap is typically 0.6 to 1.1 eV too narrow, and can close."], "values": {"host_band_gap_eV": 2.41, "p_type_limit_above_valence_band_eV": 0.73, "n_type_limit_below_conduction_band_eV": 0.62, "growth_for_these_limits": "the best for each doping"}, "structure": {"cell": {"a": 6.433, "b": 6.788, "c": 10.397, "alpha": 70.84, "beta": 89.95, "gamma": 89.91}, "sites": [["Ag", "1a", 0, 0, 0], ["Ag", "1a", 0.498, 0.5224, 0.6046], ["Zn", "1a", 0.0013, 0.1942, 0.5921], ["Zn", "1a", 0.4951, 0.9396, 0.7926], ["Zn", "1a", 0.4966, 0.3366, 0.0077], ["Zn", "1a", 0.496, 0.1272, 0.4069], ["Zn", "1a", 0.9893, 0.3921, 0.2111], ["Zn", "1a", 0.9945, 0.8012, 0.4052], ["In", "1a", 0.4966, 0.7371, 0.1987], ["In", "1a", 0.9962, 0.603, 0.803], ["S", "1a", 0.3585, 0.8151, 0.3969], ["S", "1a", 0.3602, 0.1768, 0.5982], ["S", "1a", 0.3605, 0.3867, 0.2072], ["S", "1a", 0.3802, 0.6019, 0.8181], ["S", "1a", 0.3932, 0.0177, 0.9891], ["S", "1a", 0.8579, 0.9498, 0.785], ["S", "1a", 0.8591, 0.3456, 0.0143], ["S", "1a", 0.8622, 0.1266, 0.4004], ["S", "1a", 0.8807, 0.7168, 0.2165], ["S", "1a", 0.8926, 0.5239, 0.596]], "relaxed_in": "r²SCAN", "starting_structure": "a calculated one from the Materials Project"}, "ground_state": {"method": "r²SCAN", "program": "our DFT code", "energy_above_hull_meV_per_atom": 15, "magnetic_order": "none"}, "notes_on_the_results": {"notes": ["The limits are from vacancies of Ag, Zn, In and S; interstitial Ag, Zn, In and S; the antisites S on Ag, S on Zn, S on In, Ag on S, Zn on S, Zn on Ag, In on S, In on Ag, In on Zn, Ag on Zn, Ag on In and Zn on In. Of the sites of Zn and S, only three each were calculated. Net charges are in brackets, with any spin. With its electrons paired, each is taken at its usual charges, or, if it has none, at growing charges of both signs, up to one that is too great for it, and beyond 4 only as far as its ions' full charges lead. Unpaired electrons are tried where one of those states has a level for them. A listed state needn't be the defect's stable one anywhere in the gap, and at a high charge may include carriers that the host traps beside it. The supercell has 80 atoms, and its images lie 12.2 Å apart. There, at one mean-value k-point, away from Γ, VASP relaxed 159 defect structures with PBEsol, and then, with r²SCAN, each defect's best at each charge that it held. A relaxation stops, often at its first step in the second functional, once it is predicted to gain under 4 meV more in the first or 8 meV in the second, and that gain is counted. One that runs out of steps may have up to 50 meV left. The size correction (after Kumagai and Oba) uses a static permittivity of 8.7 to 9.1 by axis.", "Aligned by the mean electrostatic potential, HSE06's valence-band top lies 0.48 eV below r²SCAN's, and its conduction-band bottom 0.19 eV above r²SCAN's, whose gap is 1.74 eV with the supercell's settings. The chemical potentials are bounded by the crystal's competing phases, calculated in our DFT code with r²SCAN at 0 K. Any lower form of its own formula is ignored. These energies put the crystal 15 meV per atom above its competing phases of other formulas, which is within the functional's error, so it is taken as level with them, which narrows the chemical potentials' range or fixes them.", "p-type limit: 0.73 eV, counted from the valence-band top into the gap. With the Fermi level there, In on Zn (+) costs nothing. This is with chemical potentials, counted from the elements at 0 K, of −0.17 eV for Ag, −1.93 eV for Zn, −2.06 eV for In and −0.04 eV for S, in equilibrium with solid ZnS from the Materials Project, solid AgInS₂ from the Materials Project, solid AgS₂ (structure by analogy) and solid Ag₂S from the Materials Project. The limit depends on how stable solid AgS₂ really is, for which only a predicted structure was used.", "In that growth, with the Fermi level at the valence-band top, the formation energies, in the order in which the donors would pin it, are −0.73 eV for In on Zn (+), −0.60 eV for Zn on Ag (+), −0.76 eV for In on Ag (2+), 0.21 eV for interstitial Ag (+), 0.89 eV for interstitial Zn (2+), 0.93 eV for the S vacancy (2+), 1.52 eV for Ag on S (3+), 1.53 eV for interstitial In (3+), 1.26 eV for S on Zn (2+), 2.90 eV for Zn on S (4+), 2.72 eV for In on S (3+), 2.12 eV for interstitial In (2+, spin 1/2), 1.06 eV for In on Ag (+, spin 1/2), 3.79 eV for Zn on S (3+, spin 1/2), 1.39 eV for S on Ag (+), 1.44 eV for S on Zn (+, spin 1/2), 1.49 eV for S on In (+), 2.99 eV for Ag on S (2+, spin 1/2), 3.02 eV for Zn on S (2+), 3.29 eV for In on S (2+, spin 1/2), 1.76 eV for Ag on S (+), 2.46 eV for interstitial Zn (+, spin 1/2), 2.64 eV for the S vacancy (+, spin 1/2), 2.98 eV for interstitial In (+), 4.21 eV for In on S (+) and 4.38 eV for Zn on S (+, spin 1/2). Where a defect costs more at a greater charge, by these energies it never takes that charge with the Fermi level in the gap. In on Zn (+) has 4 S at 2.43 to 2.47 Å, where Zn had 4 S at 2.31 to 2.36 Å.", "n-type limit: 0.62 eV, counted from the conduction-band bottom into the gap. With the Fermi level there, Zn on In (−) costs nothing. This is with chemical potentials, counted from the elements at 0 K, of 0.00 eV for Ag, −1.28 eV for Zn, −0.93 eV for In and −0.69 eV for S, in equilibrium with elemental Ag, solid ZnS from the Materials Project, solid AgInS₂ from the Materials Project and solid AgIn₅S₈ from the Materials Project.", "In that growth, with the Fermi level at the conduction-band bottom, the formation energies, in the order in which the acceptors would pin it, are −0.62 eV for Zn on In (−), −0.49 eV for Ag on Zn (−), −0.48 eV for the Ag vacancy (−), −0.53 eV for the Zn vacancy (2−), −0.40 eV for Ag on In (2−), 0.50 eV for the In vacancy (3−), 0.61 eV for Ag on In (−, spin 1/2), 1.23 eV for the In vacancy (2−, spin 1/2), 2.27 eV for interstitial S (2−), 2.53 eV for the S vacancy (2−), 1.40 eV for the Zn vacancy (−, spin 1/2), 4.98 eV for Ag on S (3−), 6.98 eV for Zn on S (4−), 3.69 eV for Ag on S (2−, spin 1/2), 5.85 eV for In on S (3−), 5.96 eV for Zn on S (3−, spin 1/2), 2.14 eV for the S vacancy (−, spin 1/2), 4.46 eV for In on S (2−, spin 1/2), 2.26 eV for In on Zn (−), 4.77 eV for Zn on S (2−), 2.85 eV for interstitial S (−, spin 1/2), 2.93 eV for Ag on S (−), 3.86 eV for In on S (−) and 4.48 eV for Zn on S (−, spin 1/2). Where a defect costs more at a greater charge, by these energies it never takes that charge with the Fermi level in the gap. Zn on In (−) has 4 S at 2.32 to 2.40 Å, where In had 4 S at 2.45 to 2.51 Å.", "HSE06 often falls short in a gap this wide. DD-RSH-CAM, a hybrid whose exact exchange follows the crystal's screening in r²SCAN, puts the band edges 3.0 eV apart, by our DFT code and without spin–orbit coupling. With its edges in place of HSE06's, the same defects would give a p-type limit of 1.14 eV and an n-type limit of 0.83 eV. In our tests on four oxides and nitrides, published n-type limits lay within about 0.2 eV of DD-RSH-CAM's, and three p-type ones between the two hybrids'.", "S on Ag (3+), S on Ag (2+), S on Zn (4+), S on Zn (3+), S on In (3+), S on In (2+), In on S (5+) and In on S (4+) are left out, since each doesn't hold that charge here, and takes electrons from the valence band or from distant atoms. Whether a defect holds a charge was tested only in PBEsol or r²SCAN, so a state that is left out might be held with the Fermi level between r²SCAN's band edge and HSE06's. A hole or an electron in a wide orbital that is made of a band's own states is taken to move with that band's edge from r²SCAN to HSE06. The formation energies above include that change, which is 0.48 eV for the Zn vacancy (−, spin 1/2), 0.38 eV for Ag on S (3−), 0.38 eV for In on S (3−) and 0.38 eV for In on Zn (−)."]}, "run_times": {"this_property": ["Our DFT code, r²SCAN single point (20 atoms, 24 k-points): 15 s on 4 vCPUs (AMD EPYC).", "Our DFT code, HSE06 single point (20 atoms, 24 k-points): 79 s on 32 vCPUs (AMD EPYC).", "Our DFT code, r²SCAN single point with band energies (20 atoms, 54 k-points, bands at 4 k-points): 31 s on 4 vCPUs (AMD EPYC).", "Our DFT code, r²SCAN DFPT Γ-point phonons, permittivity and Born charges with their ground state (20 atoms, 36 k-points, further k-points of its own for the field's response): 11 s on one H100 GPU.", "pydefect, finite-size charge corrections, 210 runs: 1 to 4 s each on 4 vCPUs, summing to 7.3 min.", "Our DFT code, r²SCAN DFPT permittivity and Born charges with their ground state (20 atoms, 36 k-points, further k-points of its own for the field's response): 1.9 min on 16 vCPUs (AMD EPYC).", "Our DFT code, RPA@r²SCAN dielectric matrix at one q-point with its ground state (20 atoms, 2 k-points, 1,789 empty bands, 150 eV screening cutoff): 1.7 min on 16 vCPUs (Intel Xeon).", "Our DFT code, DD-RSH-CAM single point (20 atoms, 24 k-points): 98 s on 32 vCPUs (AMD EPYC).", "Its runs, timed or not, include those on the perfect crystal, and any on an element, but not those behind its hull of competing phases."]}}